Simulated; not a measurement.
{"formula": "C12H10N4O6", "space_group": "C2/c", "property": "relaxed structure and formation energy", "method": {"name": "r²SCAN+rVV10", "program": "dft", "known_error": "On molecular and organic crystals with hydrogen in our tests, none with a Hubbard U, it put 14 formation energies 0.1 eV per atom below their measured enthalpies, and made volumes 5% too small, on average. Its competing phases and elements may have used any of our builds. Put on one zero, their energies agreed within 0.13 meV per atom in nine of ten, but about one magnetic run in fifty ended in another state."}, "notes": ["The hull is built from a list of measured and predicted phases of these elements, in the same method. Most of those were relaxed by a learned potential and then loosely by DFT, which in a few left the potential's cell as it was.", "The formation energy leaves out zero-point energy, which matters with so much hydrogen.", "The cohesive energy is relative to free atoms, and not to free molecules.", "An organic compound can lie far above the hull and still keep, since its bonds change only over high barriers.", "The groups are judged by their atoms' distances, and leave out bonds to metals.", "A label such as C1 counts that element's sites, in the structure's order.", "The formation energy is relative to graphite, H₂ molecules, O₂ molecules and N₂ molecules.", "Our list of phases has no other structure of this formula, so none was compared."], "caution": "Some of these results are doubtful; see the notes after them.", "structure": {"cell": {"a": 12.196, "b": 7.128, "c": 15.109, "beta": 109.29}, "sites": [["C", "8f", 0.0543, 0.0323, 0.2895], ["C", "8f", 0.1368, 0.4709, 0.468], ["C", "8f", 0.1516, 0.0364, 0.9508], ["C", "8f", 0.1605, 0.099, 0.2868], ["C", "8f", 0.2389, 0.4015, 0.6374], ["C", "8f", 0.2436, 0.4702, 0.5523], ["H", "8f", 0.0849, 0.3468, 0.4683], ["H", "8f", 0.0826, 0.4076, 0.9697], ["H", "8f", 0.1379, 0.0887, 0.0135], ["H", "8f", 0.1597, 0.3439, 0.6437], ["H", "8f", 0.1566, 0.4764, 0.4029], ["O", "8f", 0.0407, 0.1057, 0.6181], ["O", "8f", 0.087, 0.2851, 0.1556], ["O", "8f", 0.2431, 0.3404, 0.8171], ["N", "8f", 0.0533, 0.0391, 0.8738], ["N", "8f", 0.1677, 0.186, 0.2013]], "relaxed_in": "r²SCAN+rVV10", "before_relaxation": {"source": "a measured one from the Crystallography Open Database", "space_group": "C2/c", "cell": {"a": 12.044, "b": 7.544, "c": 15.093, "beta": 108.48}, "sites": [["C", "8f", 0.0546, 0.0412, 0.2901], ["C", "8f", 0.1408, 0.4767, 0.4649], ["C", "8f", 0.1471, 0.0334, 0.9498], ["C", "8f", 0.1622, 0.1085, 0.29], ["C", "8f", 0.2381, 0.3958, 0.6335], ["C", "8f", 0.2464, 0.4694, 0.5507], ["H", "8f", 0.0933, 0.37, 0.4618], ["H", "8f", 0.0942, 0.4182, 0.9677], ["H", "8f", 0.132, 0.078, 0.0002], ["H", "8f", 0.164, 0.339, 0.6378], ["H", "8f", 0.166, 0.4831, 0.4093], ["O", "8f", 0.0476, 0.0976, 0.6225], ["O", "8f", 0.0888, 0.2845, 0.1593], ["O", "8f", 0.2363, 0.3224, 0.8113], ["N", "8f", 0.05, 0.0313, 0.8722], ["N", "8f", 0.1716, 0.1956, 0.2055]]}}, "values": {"formation_energy_eV_per_atom": -0.068, "energy_above_hull_meV_per_atom": 538, "cohesive_energy_eV_per_atom": 4.82, "band_gap_eV": 1.99, "gap_is_direct": true, "least_direct_gap_eV": 1.99, "density_g_per_cm3": 1.64, "volume_Å3_per_atom": 9.69, "magnetic_order": "none", "covalent_groups_of_non_metals_per_formula_unit": {"C12H10N4O6": 1}, "dimensions_of_bonding": 0, "is_polar": false, "nearest_neighbours_Å": {"C–H": 1.08, "O–N": 1.22, "C–C": 1.37}, "neighbours": {"C1 and C4": "1 N at 1.38 to 1.46 Å and 2 C at 1.37 to 1.46 Å", "C2": "3 H at 1.09 Å and 1 C at 1.49 Å", "C3": "1 H at 1.08 Å, 1 N at 1.37 Å and 1 C at 1.38 Å (N–C–C 123°)", "C5": "1 H at 1.08 Å and 2 C at 1.37 and 1.40 Å (C–C–C 118°)", "C6": "3 C (1 at 1.38, 1 at 1.40 and 1 at 1.49 Å)", "H1, H2, H3, H4 and H5": "1 C at 1.08 to 1.09 Å", "O1, O2 and O3": "1 N at 1.22 to 1.28 Å", "N1": "1 O at 1.28 Å and 2 C at 1.37 and 1.38 Å", "N2": "2 O at 1.22 Å (125° apart) and 1 C at 1.46 Å"}, "lowest_mixture_of_other_formulas": [{"formula": "NH4HCO3", "space_group": "Pccn", "share_of_atoms": 0.625, "formation_energy_eV_per_atom": -0.965, "structure_is_from": "the Materials Project"}, {"formula": "C", "share_of_atoms": 0.312}, {"formula": "N2", "space_group": "P4_2/mnm", "share_of_atoms": 0.062, "formation_energy_eV_per_atom": -0.047, "structure_is_from": "the Materials Project"}], "energy_above_that_mixture_meV_per_atom": 538}, "measured": ["Measured at 120 K: a = 12.044 Å, b = 7.544 Å, c = 15.093 Å and β = 108.48° (O'Leary and Wallis, CrystEngComm, 2007; COD 7202981). The relaxed volume is 4.7% smaller. In the measured cell, the relaxed fractional coordinates put every atom but H within 0.17 Å of its measured place, and every H within 0.24 Å. A measured place of H is often rough, above all where it was found with X-rays, which hardly see H and put it too near the atom that it is bonded to."], "notes_on_the_results": {"notes": ["DFT reaches this structure both by itself and after a learned potential has taken the relaxation's first steps. No distortion of lower symmetry was looked for, except any that an order of spins or orbitals brings, so the crystal may be unstable against one.", "The strongest bonds, judged by their lengths, form separate C₁₂H₁₀O₆N₄ groups, and the shortest contact between those is H–O at 2.18 Å. Between atoms other than H it is C–O at 2.97 Å.", "No moments survive from a start with parallel spins.", "The band gap is direct, at the zone-boundary point k = (1, 0, 0). The valence bands are as high at a point near k = (1, 0.27, 0), to within 0.01 eV. Here k is in the reciprocal axes of the conventional cell.", "In our tests on crystals of molecules, so narrow a gap in r²SCAN+rVV10 was typically 25 to 40% narrower than HSE06's, which may itself be too narrow."]}, "run_times": {"relaxation_and_ground_state": ["The learned potential PET-MAD, first guess at the structure, which DFT may not use (64 atoms): 25 s on 4 vCPUs (Intel Xeon).", "r²SCAN+rVV10 single point, 2 runs (64 atoms, 15 k-points, spin-polarised): 8 to 12 s each on 16 vCPUs (AMD EPYC).", "r²SCAN+rVV10 relaxation, 5 runs (64 atoms): from 6 s (15 k-points, 2 steps) to 35 s (15 k-points, 15 steps) on 16 vCPUs, summing to 85 s.", "r²SCAN+rVV10 single point with band energies, 2 runs (64 atoms, 15 k-points): 12 s (bands at 15 k-points) and 16 s (bands at 53 k-points) on 16 vCPUs.", "Together these used 37 vCPU-minutes."]}}